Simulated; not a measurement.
{"material": "amorphous Ni₅₅Zr₂₆N₁₀W₉", "family": "amorphous metals", "design": {"base": "Ni", "second": "N", "second_percent": 10, "third": "W", "third_percent": 9, "fourth": "Zr", "fourth_percent": 26}, "nominal_atomic_percent": {"N": 10.0, "Ni": 55.0, "W": 9.0, "Zr": 26.0}, "method": "One cell of this glass, which learned potentials quenched from the melt and DFT then relaxed. One cell's values scatter about the glass's. Where there is nitrogen, springs keep its atoms from pairing while a cell is hot, so a real melt might lose that nitrogen as gas. So fast a quench leaves more disorder than a real glass has, and the composition may really crystallise or unmix. VASP then calculated the cells in r²SCAN at one k-point, without spin. A cell counts as relaxed if no force is over 0.15 eV/Å. A learned potential proposes how the ions follow a strain, and directions in which it slides are pinned. That can leave one cell's modulus a fifth too high. The moduli are Voigt's averages, an upper bound. Neighbours are counted within the mean of their solid-angle shells (but within 0.4 Å of the sum of their covalent radii for a pair with N), and their means are over the atoms. The mean bond length is over all those pairs. The check against measurements used each kind of bond's median instead, and not this mean. The formation energy is from the elements' crystals and molecules, whose runs had their own cutoff and k-meshes, with no correction.", "check_against_measurements": {"summary": "Against measurements on amorphous metals, this method's mean error, and its root-mean-square error in a change, were: density 3% high and 9% (31 cases); Young's modulus 9% low and 17% (58 cases, and 2 with no value). Over amorphous materials of all sorts, they were 1% high and 2% for 50 bond lengths, and 1% high and 13% for 53 coordination numbers. No formation energy or thermal conductivity was compared. Magnetisations were compared almost only for alloys rich in Fe, Co and Ni. The spins start parallel, so a dilute alloy can keep a moment here and really be no ferromagnet, as Co₄₅Y₅₅ did, with 0.12 T.", "properties": {"density": {"bar": "missed, with an error in a change of 9%, against a bar of 5.5% and 80% for predicting no change", "least_change_taken_as_resolved": "10%"}, "Young's modulus": {"bar": "missed, with an error in a change of 17% (20% among films), against a bar of 11% and 81% for predicting no change", "least_change_taken_as_resolved": "22%"}}}, "atoms_in_the_cell": {"N": 10, "Ni": 55, "W": 9, "Zr": 26}, "density_g_per_cm3": 9.048, "youngs_modulus_gpa": null, "mean_coordination": 10.96, "mean_bond_length_angstrom": 2.683, "formation_energy_ev_per_atom": -0.374, "bulk_modulus_gpa": null, "shear_modulus_gpa": null, "failures": [], "structure_from_the_learned_potential": {"cubic_cell_side_angstrom": 11.075, "positions_angstrom": {"N": [[9.986, 1.266, 6.378], [0.631, 0.269, 1.458], [7.987, 0.641, 8.496], [10.435, 0.695, 10.042], [3.278, 1.476, 11.018], [9.454, 5.43, 0.43], [1.996, 2.181, 6.843], [9.69, 3.205, 8.667], [1.133, 1.353, 4.224], [2.809, 9.577, 0.429]], "Ni": [[3.207, 9.42, 3.928], [4.421, 0.456, 3.287], [10.37, 8.609, 10.995], [4.78, 5.385, 6.666], [1.898, 5.771, 9.157], [1.838, 3.83, 7.863], [10.65, 10.454, 6.626], [4.326, 2.467, 1.536], [3.805, 9.341, 6.662], [1.925, 10.58, 7.886], [3.535, 7.079, 7.814], [6.174, 9.336, 7.308], [2.97, 6.516, 3.026], [10.638, 7.663, 6.279], [9.022, 8.411, 1.985], [0.09, 3.873, 9.679], [5.872, 3.2, 3.238], [3.82, 2.709, 4.106], [6.473, 3.645, 5.793], [6.829, 4.436, 10.482], [5.066, 7.93, 3.532], [8.977, 2.177, 1.99], [10.534, 9.337, 4.433], [8.021, 9.502, 10.971], [5.741, 1.464, 5.136], [5.706, 7.57, 6.002], [3.758, 6.66, 10.233], [6.676, 2.682, 1.078], [9.938, 3.813, 3.741], [6.648, 1.934, 7.759], [0.059, 1.932, 0.377], [7.945, 2.611, 4.22], [8.364, 9.975, 3.941], [7.512, 8.397, 8.909], [4.976, 0.293, 7.136], [7.349, 7.712, 4.184], [0.942, 5.365, 3.641], [10.442, 5.225, 5.618], [6.636, 6.921, 1.871], [5.924, 8.443, 10.85], [8.472, 8.869, 6.191], [4.095, 4.571, 8.965], [1.17, 7.632, 4.222], [8.073, 5.017, 4.544], [3.13, 4.842, 4.793], [2.152, 5.828, 0.747], [2.686, 4.15, 2.452], [6.658, 4.273, 8.036], [10.837, 5.614, 7.949], [3.708, 0.659, 9.164], [1.524, 9.236, 5.829], [1.697, 8.053, 10.826], [0.434, 7.105, 1.825], [7.02, 0.472, 0.536], [9.603, 7.472, 8.742]], "W": [[8.255, 7.061, 11.063], [6.466, 10.762, 9.283], [1.64, 5.915, 6.457], [5.656, 9.909, 4.862], [10.997, 6.307, 10.497], [8.783, 4.95, 9.287], [6.934, 0.801, 3.013], [6.722, 9.4, 2.191], [3.38, 7.382, 5.338]], "Zr": [[4.106, 2.901, 6.843], [9.619, 10.895, 1.239], [5.313, 2.45, 9.964], [3.886, 9.167, 9.302], [1.172, 3.237, 5.147], [9.788, 6.894, 3.83], [1.473, 10.984, 10.537], [4.478, 10.975, 0.783], [5.92, 6.491, 8.967], [7.996, 4.644, 1.87], [2.637, 0.486, 5.464], [5.574, 5.521, 4.188], [3.953, 7.986, 1.311], [10.176, 0.969, 4.248], [2.017, 1.614, 2.376], [4.885, 5.019, 1.017], [0.269, 1.677, 8.104], [2.405, 3.427, 10.668], [11.038, 4.215, 1.487], [8.993, 3.261, 6.619], [1.215, 9.422, 2.233], [7.882, 0.251, 6.313], [9.548, 10.188, 8.944], [1.037, 8.235, 8.249], [8.115, 6.395, 6.696], [8.643, 2.0, 10.098]]}}, "structure_relaxed_by_dft": {"cubic_cell_side_angstrom": 11.071, "positions_angstrom": {"N": [[9.975, 1.195, 6.38], [0.563, 0.357, 1.446], [7.925, 0.655, 8.479], [10.382, 0.734, 10.025], [3.245, 1.492, 0.055], [9.75, 5.824, 1.13], [1.949, 2.203, 6.869], [9.71, 3.236, 8.584], [1.164, 1.313, 4.205], [2.696, 9.562, 0.442]], "Ni": [[3.209, 9.413, 3.893], [4.416, 0.442, 3.264], [10.365, 8.649, 10.923], [4.859, 5.405, 6.648], [1.881, 5.839, 9.163], [1.749, 3.887, 7.861], [10.659, 10.373, 6.664], [4.369, 2.47, 1.511], [3.819, 9.286, 6.639], [1.963, 10.585, 7.876], [3.507, 7.064, 7.766], [6.162, 9.356, 7.298], [3.11, 6.395, 3.034], [10.614, 7.639, 6.231], [9.089, 8.523, 1.987], [11.063, 3.905, 9.784], [5.874, 3.185, 3.214], [3.849, 2.658, 4.12], [6.437, 3.594, 5.795], [7.005, 4.51, 10.569], [5.101, 7.962, 3.486], [9.007, 2.23, 1.997], [10.524, 9.298, 4.423], [7.974, 9.387, 10.944], [5.735, 1.398, 5.139], [5.771, 7.575, 5.956], [3.746, 6.659, 10.235], [6.751, 2.68, 1.072], [9.972, 3.698, 3.847], [6.537, 1.876, 7.795], [0.027, 1.988, 0.347], [7.92, 2.571, 4.218], [8.363, 9.979, 3.934], [7.455, 8.335, 8.863], [4.845, 0.277, 7.172], [7.422, 7.676, 4.074], [1.06, 5.424, 3.759], [10.433, 5.194, 5.649], [6.627, 6.935, 1.811], [5.851, 8.398, 10.835], [8.46, 8.869, 6.161], [4.017, 4.6, 8.896], [1.266, 7.734, 4.051], [8.103, 4.975, 4.542], [3.218, 4.761, 4.859], [2.159, 5.82, 0.813], [2.698, 4.101, 2.503], [6.594, 4.204, 8.073], [10.881, 5.602, 7.972], [3.757, 0.676, 9.277], [1.551, 9.129, 5.829], [1.655, 8.022, 10.795], [0.32, 7.074, 1.766], [6.972, 0.443, 0.48], [9.577, 7.499, 8.65]], "W": [[8.389, 6.927, 11.038], [6.417, 10.751, 9.289], [1.63, 5.961, 6.402], [5.68, 9.909, 4.845], [10.922, 6.263, 10.524], [8.725, 5.027, 9.072], [6.932, 0.781, 2.974], [6.732, 9.426, 2.162], [3.443, 7.323, 5.291]], "Zr": [[4.039, 2.86, 6.897], [9.555, 10.943, 1.141], [5.332, 2.546, 10.022], [3.873, 9.154, 9.298], [1.217, 3.22, 5.124], [9.826, 6.791, 3.757], [1.455, 11.042, 10.52], [4.427, 10.929, 0.789], [5.889, 6.455, 8.968], [8.017, 4.679, 1.938], [2.642, 0.421, 5.448], [5.65, 5.517, 4.141], [3.863, 7.983, 1.331], [10.204, 0.934, 4.253], [2.051, 1.61, 2.33], [4.932, 5.062, 0.994], [0.225, 1.675, 8.063], [2.377, 3.466, 10.664], [0.038, 4.218, 1.649], [8.937, 3.22, 6.578], [1.143, 9.488, 2.177], [7.868, 0.253, 6.296], [9.475, 10.208, 8.962], [0.976, 8.251, 8.275], [8.083, 6.404, 6.631], [8.613, 2.091, 10.026]]}}, "notes_on_the_results": {"why_null": "Values of youngs_modulus_gpa, bulk_modulus_gpa and shear_modulus_gpa that aren't known to be sound are left out."}, "run_times": ["melt and quench on the learned potential PET-MAD-S 1.6, 6 runs (100 atoms): 5,855 to 8,616 s each on 4 vCPUs (AMD EPYC, Intel Xeon).", "r²SCAN relaxation in VASP, 6 runs (100 atoms): 1,794 to 5,336 s each on 16 vCPUs (AMD EPYC, Intel Xeon).", "r²SCAN elastic constants in VASP, 6 runs (100 atoms): 2,021 to 3,223 s each on 16 vCPUs (AMD EPYC, Intel Xeon)."]}